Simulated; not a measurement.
{"formula": "Zr(H2PO4)(PO4)·2H2O", "space_group": "P2_1", "property": "infrared spectrum", "method": {"name": "r²SCAN+rVV10, from the harmonic vibrations at Γ and the Born charges, with the response to a field in r²SCAN", "program": "dft", "known_error": "In our tests of r²SCAN on 200 measured infrared and Raman lines of 41 crystals, half of the frequencies were within 1.6% and nine in ten within 7%, soft ones worst, but no intensity was compared with a measurement."}, "notes": ["By symmetry, the optical modes are 56A + 55B, seen in both Raman and infrared spectra.", "Only a few kinds of bond are examined in naming a mode's motion, so it may also stretch others.", "The lines are at their harmonic, transverse frequencies. Stability away from Γ wasn't calculated. Intensities are areas, averaged over directions and for a mole of the formula as it's written. A relative one has the largest as 100. Brackets give the direction of the field that is absorbed. Only the main shares of the kinetic energy are given.", "Harmonic stretches of bonds to H lie several per cent above the real ones.", "The remaining notes are on the crystal's structure and ground state.", "The gap in r²SCAN+rVV10 is typically 20 to 30% too narrow, by our tests."], "caution": "The crystal's structure or ground state is in some doubt; see the notes after the results.", "values": {"infrared_active_lines": 111, "strongest_line_cm-1": 3087, "its_intensity_km_per_mol": 2293, "total_intensity_km_per_mol": 21407, "highest_polar_longitudinal_frequency_cm-1": 3621, "lines": [{"frequency_cm-1": 49, "symmetry": "A (∥ b)", "relative_intensity": 0, "raman_active": true, "kinetic_energy": "O 77%"}, {"frequency_cm-1": 53, "symmetry": "B (⊥ b)", "relative_intensity": 0, "raman_active": true, "kinetic_energy": "O 92%"}, {"frequency_cm-1": 60, "symmetry": "A (∥ b)", "relative_intensity": 0, "raman_active": true, "kinetic_energy": "O 60%, Zr 23%"}, {"frequency_cm-1": 61, "symmetry": "B (⊥ b)", "relative_intensity": 0, "raman_active": true, "kinetic_energy": "O 74%, P 21%", "motion": "shifts H₂PO₄ groups"}, {"frequency_cm-1": 83, "symmetry": "A (∥ b)", "relative_intensity": 0, "raman_active": true, "kinetic_energy": "O 61%, Zr 19%, P 16%"}, {"frequency_cm-1": 88, "symmetry": "B (⊥ b)", "relative_intensity": 0, "raman_active": true, "kinetic_energy": "O 82%"}, {"frequency_cm-1": 89, "symmetry": "A (∥ b)", "relative_intensity": 0, "raman_active": true, "kinetic_energy": "O 81%", "motion": "shifts H₂O groups"}, {"frequency_cm-1": 98, "symmetry": "B (⊥ b)", "relative_intensity": 0, "raman_active": true, "kinetic_energy": "O 69%, Zr 25%"}, {"frequency_cm-1": 104, "symmetry": "A (∥ b)", "relative_intensity": 0, "raman_active": true, "kinetic_energy": "O 82%"}, {"frequency_cm-1": 106, "symmetry": "B (⊥ b)", "relative_intensity": 0, "raman_active": true, "kinetic_energy": "O 90%"}, {"frequency_cm-1": 113, "symmetry": "B (⊥ b)", "relative_intensity": 1, "raman_active": true, "kinetic_energy": "O 87%"}, {"frequency_cm-1": 117, "symmetry": "A (∥ b)", "relative_intensity": 0, "raman_active": true, "kinetic_energy": "O 86%"}, {"frequency_cm-1": 127, "symmetry": "A (∥ b)", "relative_intensity": 1, "raman_active": true, "kinetic_energy": "O 68%, P 17%"}, {"frequency_cm-1": 130, "symmetry": "B (⊥ b)", "relative_intensity": 1, "raman_active": true, "kinetic_energy": "O 81%"}, {"frequency_cm-1": 149, "symmetry": "B (⊥ b)", "relative_intensity": 0, "raman_active": true, "kinetic_energy": "O 64%, Zr 22%"}, {"frequency_cm-1": 155, "symmetry": "A (∥ b)", "relative_intensity": 0, "raman_active": true, "kinetic_energy": "O 91%"}, {"frequency_cm-1": 157, "symmetry": "B (⊥ b)", "relative_intensity": 2, "raman_active": true, "kinetic_energy": "O 70%"}, {"frequency_cm-1": 161, "symmetry": "B (⊥ b)", "relative_intensity": 0, "raman_active": true, "kinetic_energy": "O 81%"}, {"frequency_cm-1": 162, "symmetry": "A (∥ b)", "relative_intensity": 3, "raman_active": true, "kinetic_energy": "O 71%, H 26%", "motion": "shifts H₂O groups"}, {"frequency_cm-1": 170, "symmetry": "B (⊥ b)", "relative_intensity": 0, "raman_active": true, "kinetic_energy": "O 82%"}, {"frequency_cm-1": 174, "symmetry": "A (∥ b)", "relative_intensity": 0, "raman_active": true, "kinetic_energy": "O 73%", "motion": "shifts H₂O groups"}, {"frequency_cm-1": 193, "symmetry": "B (⊥ b)", "relative_intensity": 0, "raman_active": true, "kinetic_energy": "O 87%", "motion": "shifts H₂O groups"}, {"frequency_cm-1": 195, "symmetry": "A (∥ b)", "relative_intensity": 0, "raman_active": true, "kinetic_energy": "O 70%, Zr 22%"}, {"frequency_cm-1": 211, "symmetry": "A (∥ b)", "relative_intensity": 0, "raman_active": true, "kinetic_energy": "O 97%", "motion": "turns PO₄ groups"}, {"frequency_cm-1": 216, "symmetry": "B (⊥ b)", "relative_intensity": 4, "raman_active": true, "kinetic_energy": "O 80%"}, {"frequency_cm-1": 221, "symmetry": "A (∥ b)", "relative_intensity": 0, "raman_active": true, "kinetic_energy": "O 88%"}, {"frequency_cm-1": 235, "symmetry": "A (∥ b)", "relative_intensity": 5, "raman_active": true, "kinetic_energy": "O 74%, Zr 21%"}, {"frequency_cm-1": 242, "symmetry": "B (⊥ b)", "relative_intensity": 7, "raman_active": true, "kinetic_energy": "O 73%"}, {"frequency_cm-1": 242, "symmetry": "A (∥ b)", "relative_intensity": 0, "raman_active": true, "kinetic_energy": "O 61%, Zr 27%"}, {"frequency_cm-1": 251, "symmetry": "B (⊥ b)", "relative_intensity": 10, "raman_active": true, "kinetic_energy": "O 76%, P 17%"}, {"frequency_cm-1": 251, "symmetry": "A (∥ b)", "relative_intensity": 0, "raman_active": true, "kinetic_energy": "O 84%"}, {"frequency_cm-1": 263, "symmetry": "B (⊥ b)", "relative_intensity": 20, "raman_active": true, "kinetic_energy": "O 53%, Zr 42%"}, {"frequency_cm-1": 270, "symmetry": "A (∥ b)", "relative_intensity": 0, "raman_active": true, "kinetic_energy": "O 72%"}, {"frequency_cm-1": 312, "symmetry": "A (∥ b)", "relative_intensity": 0, "raman_active": true, "kinetic_energy": "Zr 49%, O 44%"}, {"frequency_cm-1": 325, "symmetry": "B (⊥ b)", "relative_intensity": 8, "raman_active": true, "kinetic_energy": "O 53%, Zr 23%, H 20%"}, {"frequency_cm-1": 329, "symmetry": "B (⊥ b)", "relative_intensity": 4, "raman_active": true, "kinetic_energy": "O 68%, Zr 19%"}, {"frequency_cm-1": 330, "symmetry": "A (∥ b)", "relative_intensity": 19, "raman_active": true, "kinetic_energy": "O 78%"}, {"frequency_cm-1": 333, "symmetry": "A (∥ b)", "relative_intensity": 17, "raman_active": true, "kinetic_energy": "O 82%"}, {"frequency_cm-1": 349, "symmetry": "A (∥ b)", "relative_intensity": 2, "raman_active": true, "kinetic_energy": "O 96%", "motion": "bends PO₄ groups"}, {"frequency_cm-1": 356, "symmetry": "B (⊥ b)", "relative_intensity": 4, "raman_active": true, "kinetic_energy": "O 68%, H 18%"}, {"frequency_cm-1": 364, "symmetry": "B (⊥ b)", "relative_intensity": 1, "raman_active": true, "kinetic_energy": "O 82%"}, {"frequency_cm-1": 371, "symmetry": "A (∥ b)", "relative_intensity": 0, "raman_active": true, "kinetic_energy": "O 86%", "motion": "bends H₂PO₄ groups"}, {"frequency_cm-1": 389, "symmetry": "B (⊥ b)", "relative_intensity": 2, "raman_active": true, "kinetic_energy": "O 56%, H 39%"}, {"frequency_cm-1": 398, "symmetry": "B (⊥ b)", "relative_intensity": 0, "raman_active": true, "kinetic_energy": "O 88%"}, {"frequency_cm-1": 401, "symmetry": "A (∥ b)", "relative_intensity": 0, "raman_active": true, "kinetic_energy": "O 88%", "motion": "bends H₂PO₄ groups"}, {"frequency_cm-1": 411, "symmetry": "B (⊥ b)", "relative_intensity": 0, "raman_active": true, "kinetic_energy": "O 94%"}, {"frequency_cm-1": 414, "symmetry": "A (∥ b)", "relative_intensity": 0, "raman_active": true, "kinetic_energy": "O 67%, H 29%"}, {"frequency_cm-1": 421, "symmetry": "B (⊥ b)", "relative_intensity": 2, "raman_active": true, "kinetic_energy": "O 95%", "motion": "bends PO₄ groups"}, {"frequency_cm-1": 426, "symmetry": "A (∥ b)", "relative_intensity": 0, "raman_active": true, "kinetic_energy": "O 69%, H 27%"}, {"frequency_cm-1": 499, "symmetry": "B (⊥ b)", "relative_intensity": 4, "raman_active": true, "kinetic_energy": "O 68%, P 22%", "motion": "bends H₂PO₄ groups"}, {"frequency_cm-1": 507, "symmetry": "A (∥ b)", "relative_intensity": 0, "raman_active": true, "kinetic_energy": "O 74%, P 20%", "motion": "bends H₂PO₄ groups"}, {"frequency_cm-1": 519, "symmetry": "B (⊥ b)", "relative_intensity": 0, "raman_active": true, "kinetic_energy": "O 63%, H 19%, P 16%", "motion": "bends H₂PO₄ groups"}, {"frequency_cm-1": 522, "symmetry": "A (∥ b)", "relative_intensity": 5, "raman_active": true, "kinetic_energy": "O 71%, P 21%", "motion": "bends H₂PO₄ groups"}, {"frequency_cm-1": 528, "symmetry": "B (⊥ b)", "relative_intensity": 3, "raman_active": true, "kinetic_energy": "H 62%, O 30%", "motion": "turns H₂O groups"}, {"frequency_cm-1": 536, "symmetry": "A (∥ b)", "relative_intensity": 0, "raman_active": true, "kinetic_energy": "O 37%, H 35%, P 23%"}, {"frequency_cm-1": 542, "symmetry": "A (∥ b)", "relative_intensity": 0, "raman_active": true, "kinetic_energy": "H 48%, O 30%, P 18%"}, {"frequency_cm-1": 553, "symmetry": "B (⊥ b)", "relative_intensity": 8, "raman_active": true, "kinetic_energy": "O 50%, P 26%, H 21%", "motion": "bends H₂PO₄ groups"}, {"frequency_cm-1": 573, "symmetry": "B (⊥ b)", "relative_intensity": 0, "raman_active": true, "kinetic_energy": "O 62%, P 29%", "motion": "bends PO₄ groups"}, {"frequency_cm-1": 574, "symmetry": "A (∥ b)", "relative_intensity": 0, "raman_active": true, "kinetic_energy": "O 58%, P 27%", "motion": "bends H₂PO₄ groups"}, {"frequency_cm-1": 594, "symmetry": "B (⊥ b)", "relative_intensity": 0, "raman_active": true, "kinetic_energy": "O 56%, P 39%", "motion": "bends PO₄ groups"}, {"frequency_cm-1": 604, "symmetry": "A (∥ b)", "relative_intensity": 0, "raman_active": true, "kinetic_energy": "O 58%, P 34%", "motion": "bends PO₄ groups"}, {"frequency_cm-1": 614, "symmetry": "B (⊥ b)", "relative_intensity": 9, "raman_active": true, "kinetic_energy": "H 52%, O 33%"}, {"frequency_cm-1": 632, "symmetry": "A (∥ b)", "relative_intensity": 0, "raman_active": true, "kinetic_energy": "O 65%, P 26%", "motion": "bends PO₄ groups"}, {"frequency_cm-1": 642, "symmetry": "B (⊥ b)", "relative_intensity": 3, "raman_active": true, "kinetic_energy": "H 48%, O 36%, P 16%"}, {"frequency_cm-1": 666, "symmetry": "A (∥ b)", "relative_intensity": 0, "raman_active": true, "kinetic_energy": "H 91%", "motion": "turns H₂O groups"}, {"frequency_cm-1": 681, "symmetry": "B (⊥ b)", "relative_intensity": 3, "raman_active": true, "kinetic_energy": "H 79%, O 17%"}, {"frequency_cm-1": 713, "symmetry": "A (∥ b)", "relative_intensity": 1, "raman_active": true, "kinetic_energy": "H 91%", "motion": "turns H₂O groups"}, {"frequency_cm-1": 716, "symmetry": "A (∥ b)", "relative_intensity": 8, "raman_active": true, "kinetic_energy": "H 89%", "motion": "turns H₂O groups"}, {"frequency_cm-1": 724, "symmetry": "B (⊥ b)", "relative_intensity": 11, "raman_active": true, "kinetic_energy": "H 90%", "motion": "turns H₂O groups"}, {"frequency_cm-1": 870, "symmetry": "A (∥ b)", "relative_intensity": 3, "raman_active": true, "kinetic_energy": "H 95%"}, {"frequency_cm-1": 877, "symmetry": "B (⊥ b)", "relative_intensity": 2, "raman_active": true, "kinetic_energy": "H 93%", "motion": "bends H₂PO₄ groups"}, {"frequency_cm-1": 913, "symmetry": "A (∥ b)", "relative_intensity": 4, "raman_active": true, "kinetic_energy": "H 90%", "motion": "turns H₂O groups"}, {"frequency_cm-1": 925, "symmetry": "B (⊥ b)", "relative_intensity": 10, "raman_active": true, "kinetic_energy": "O 70%, H 17%", "motion": "stretches P–O symmetrically"}, {"frequency_cm-1": 927, "symmetry": "A (∥ b)", "relative_intensity": 0, "raman_active": true, "kinetic_energy": "O 59%, H 30%", "motion": "stretches P–O symmetrically"}, {"frequency_cm-1": 931, "symmetry": "B (⊥ b)", "relative_intensity": 12, "raman_active": true, "kinetic_energy": "H 76%, O 22%"}, {"frequency_cm-1": 943, "symmetry": "A (∥ b)", "relative_intensity": 0, "raman_active": true, "kinetic_energy": "H 63%, O 35%"}, {"frequency_cm-1": 990, "symmetry": "B (⊥ b)", "relative_intensity": 4, "raman_active": true, "kinetic_energy": "H 81%", "motion": "turns H₂O groups"}, {"frequency_cm-1": 1007, "symmetry": "A (∥ b)", "relative_intensity": 76, "raman_active": true, "kinetic_energy": "O 61%, P 38%", "motion": "stretches P–O antisymmetrically"}, {"frequency_cm-1": 1014, "symmetry": "B (⊥ b)", "relative_intensity": 11, "raman_active": true, "kinetic_energy": "O 61%, P 37%", "motion": "stretches P–O antisymmetrically"}, {"frequency_cm-1": 1016, "symmetry": "B (⊥ b)", "relative_intensity": 73, "raman_active": true, "kinetic_energy": "O 60%, P 35%", "motion": "stretches P–O antisymmetrically"}, {"frequency_cm-1": 1018, "symmetry": "B (⊥ b)", "relative_intensity": 30, "raman_active": true, "kinetic_energy": "O 54%, P 37%", "motion": "stretches P–O antisymmetrically"}, {"frequency_cm-1": 1019, "symmetry": "A (∥ b)", "relative_intensity": 4, "raman_active": true, "kinetic_energy": "O 60%, P 39%", "motion": "stretches P–O antisymmetrically"}, {"frequency_cm-1": 1020, "symmetry": "A (∥ b)", "relative_intensity": 0, "raman_active": true, "kinetic_energy": "O 59%, P 38%", "motion": "stretches P–O antisymmetrically"}, {"frequency_cm-1": 1045, "symmetry": "A (∥ b)", "relative_intensity": 16, "raman_active": true, "kinetic_energy": "O 60%, P 38%", "motion": "stretches P–O antisymmetrically"}, {"frequency_cm-1": 1062, "symmetry": "B (⊥ b)", "relative_intensity": 15, "raman_active": true, "kinetic_energy": "O 80%, P 18%", "motion": "stretches P–O"}, {"frequency_cm-1": 1070, "symmetry": "B (⊥ b)", "relative_intensity": 20, "raman_active": true, "kinetic_energy": "O 79%, P 16%", "motion": "stretches P–O"}, {"frequency_cm-1": 1077, "symmetry": "A (∥ b)", "relative_intensity": 0, "raman_active": true, "kinetic_energy": "O 73%, P 24%", "motion": "stretches P–O"}, {"frequency_cm-1": 1086, "symmetry": "A (∥ b)", "relative_intensity": 1, "raman_active": true, "kinetic_energy": "O 78%, P 19%", "motion": "stretches P–O"}, {"frequency_cm-1": 1090, "symmetry": "B (⊥ b)", "relative_intensity": 54, "raman_active": true, "kinetic_energy": "O 60%, P 38%", "motion": "stretches P–O antisymmetrically"}, {"frequency_cm-1": 1136, "symmetry": "A (∥ b)", "relative_intensity": 9, "raman_active": true, "kinetic_energy": "O 69%, P 27%", "motion": "stretches P–O symmetrically"}, {"frequency_cm-1": 1214, "symmetry": "B (⊥ b)", "relative_intensity": 13, "raman_active": true, "kinetic_energy": "O 65%, P 32%", "motion": "stretches P–O antisymmetrically"}, {"frequency_cm-1": 1235, "symmetry": "A (∥ b)", "relative_intensity": 4, "raman_active": true, "kinetic_energy": "H 92%", "motion": "bends H₂PO₄ groups"}, {"frequency_cm-1": 1262, "symmetry": "B (⊥ b)", "relative_intensity": 3, "raman_active": true, "kinetic_energy": "H 92%", "motion": "bends H₂PO₄ groups"}, {"frequency_cm-1": 1295, "symmetry": "B (⊥ b)", "relative_intensity": 10, "raman_active": true, "kinetic_energy": "H 89%", "motion": "bends H₂PO₄ groups"}, {"frequency_cm-1": 1303, "symmetry": "A (∥ b)", "relative_intensity": 0, "raman_active": true, "kinetic_energy": "H 90%", "motion": "bends H₂PO₄ groups"}, {"frequency_cm-1": 1570, "symmetry": "A (∥ b)", "relative_intensity": 1, "raman_active": true, "kinetic_energy": "H 93%", "motion": "bends H₂O groups"}, {"frequency_cm-1": 1575, "symmetry": "B (⊥ b)", "relative_intensity": 3, "raman_active": true, "kinetic_energy": "H 93%", "motion": "bends H₂O groups"}, {"frequency_cm-1": 1657, "symmetry": "B (⊥ b)", "relative_intensity": 4, "raman_active": true, "kinetic_energy": "H 94%", "motion": "bends H₂O groups"}, {"frequency_cm-1": 1658, "symmetry": "A (∥ b)", "relative_intensity": 0, "raman_active": true, "kinetic_energy": "H 94%", "motion": "bends H₂O groups"}, {"frequency_cm-1": 2941, "symmetry": "A (∥ b)", "relative_intensity": 39, "raman_active": true, "kinetic_energy": "H 93%", "motion": "stretches O–H"}, {"frequency_cm-1": 2945, "symmetry": "B (⊥ b)", "relative_intensity": 64, "raman_active": true, "kinetic_energy": "H 93%", "motion": "stretches O–H"}, {"frequency_cm-1": 3087, "symmetry": "B (⊥ b)", "relative_intensity": 100, "raman_active": true, "kinetic_energy": "H 94%", "motion": "stretches O–H"}, {"frequency_cm-1": 3095, "symmetry": "A (∥ b)", "relative_intensity": 8, "raman_active": true, "kinetic_energy": "H 94%", "motion": "stretches O–H"}, {"frequency_cm-1": 3384, "symmetry": "A (∥ b)", "relative_intensity": 12, "raman_active": true, "kinetic_energy": "H 95%", "motion": "stretches O–H"}, {"frequency_cm-1": 3426, "symmetry": "B (⊥ b)", "relative_intensity": 58, "raman_active": true, "kinetic_energy": "H 95%", "motion": "stretches O–H"}, {"frequency_cm-1": 3528, "symmetry": "B (⊥ b)", "relative_intensity": 9, "raman_active": true, "kinetic_energy": "H 96%", "motion": "stretches O–H symmetrically"}, {"frequency_cm-1": 3549, "symmetry": "A (∥ b)", "relative_intensity": 3, "raman_active": true, "kinetic_energy": "H 96%", "motion": "stretches O–H"}, {"frequency_cm-1": 3569, "symmetry": "A (∥ b)", "relative_intensity": 18, "raman_active": true, "kinetic_energy": "H 93%", "motion": "stretches O–H"}, {"frequency_cm-1": 3578, "symmetry": "B (⊥ b)", "relative_intensity": 7, "raman_active": true, "kinetic_energy": "H 93%", "motion": "stretches O–H antisymmetrically"}, {"frequency_cm-1": 3602, "symmetry": "B (⊥ b)", "relative_intensity": 50, "raman_active": true, "kinetic_energy": "H 94%", "motion": "stretches O–H"}, {"frequency_cm-1": 3612, "symmetry": "A (∥ b)", "relative_intensity": 3, "raman_active": true, "kinetic_energy": "H 93%", "motion": "stretches O–H"}]}, "structure": {"cell": {"a": 5.384, "b": 6.604, "c": 12.225, "beta": 101.04}, "sites": [["Zr", "2a", 0.1814, 0.0026, 0.369], ["H", "2a", -0.0576, 0.8523, 0.9711], ["H", "2a", 0.0051, 0.9206, 0.0948], ["H", "2a", 0.1675, 0.431, 0.2221], ["H", "2a", 0.111, 0.5953, 0.1274], ["H", "2a", 0.3535, 0.9218, 0.0385], ["H", "2a", 0.4847, 0.5933, 0.1855], ["P", "2a", 0.245, 0.5037, 0.4423], ["P", "2a", 0.3814, 0.4095, 0.8087], ["O", "2a", 0.0825, 0.4995, 0.5321], ["O", "2a", 0.1157, 0.4955, 0.775], ["O", "2a", 0.0649, 0.8334, 0.041], ["O", "2a", 0.1859, 0.3187, 0.3652], ["O", "2a", 0.1864, 0.6916, 0.3693], ["O", "2a", 0.2137, 0.4761, 0.1526], ["O", "2a", 0.3553, 0.175, 0.7958], ["O", "2a", 0.4678, 0.466, 0.9345], ["O", "2a", 0.4296, -0.0066, 0.257], ["O", "2a", 0.4752, 0.0027, 0.502]], "relaxed_in": "r²SCAN+rVV10", "starting_structure": "a measured one from the Crystallography Open Database"}, "ground_state": {"method": "r²SCAN+rVV10", "program": "dft", "energy_above_hull_meV_per_atom": 14, "magnetic_order": "none"}, "notes_on_the_results": {"notes": ["The Born charges, as means over directions and each element's atoms, are 5.30 for Zr, 0.63 for H, 3.91 for P and −1.69 for O. A line's dipole needn't follow from the mean Born charges, since their principal values run from 0.26 to 1.59 for H, from 2.74 to 4.74 for P and from −3.96 to −0.62 for O.", "The remaining notes are on the crystal's structure and ground state.", "The crystal's relaxation moved far from the starting structure."]}, "run_times": {"this_property": ["r²SCAN+rVV10 finite-difference Γ-point phonons with their ground state (38 atoms, 24 k-points): 25 s on one H100 GPU.", "r²SCAN DFPT permittivity and Born charges with their ground state (38 atoms, 24 k-points, further k-points of its own for the field's response): 55 s on 4 vCPUs (AMD EPYC 9R45).", "Together these used 3.7 vCPU-minutes and 25 s of an H100."]}}